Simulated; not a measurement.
{"formula": "Ba2Ir2In", "space_group": "Immm", "property": "plasma frequency and Fermi velocity", "method": {"name": "r²SCAN", "program": "The DFT code and BoltzTraP2 26.3.1", "known_error": "In our tests on 28 metals, its plasma frequencies missed the measured ones by 13% in the median and were mostly too high, most of all in the magnets Fe and FeSn, at 1.7 and 2.6 times the measured."}, "notes": ["BoltzTraP2 interpolated the bands from 605 irreducible k-points. The sums over the Fermi surface are at 300 K, without spin–orbit coupling. The plasma frequency is Drude's, unscreened. All electrons are taken to have one mean free path λ, which isn't calculated. Correlations that make electrons heavier are left out."], "caution": "The crystal's structure or ground state is in some doubt; see the notes after the results.", "values": {"plasma_frequency_eV": 3.26, "rms_fermi_velocity_1e5_m_per_s": 4.98, "resistivity_times_mean_free_path_1e-16_ohm_m2": 24.4, "lowest_plasma_frequency_eV": 1.87, "highest_plasma_frequency_eV": 4.03, "resistivity_times_mean_free_path_along_best_axis_1e-16_ohm_m2": 16.5, "resistivity_times_mean_free_path_along_worst_axis_1e-16_ohm_m2": 65.1}, "structure": {"cell": {"a": 4.4, "b": 5.987, "c": 10.255}, "sites": [["Ba", "4i", 0, 0, 0.3007], ["Ir", "4g", 0, 0.2895, 0], ["In", "2b", 0, 0.5, 0.5]], "relaxed_in": "r²SCAN", "starting_structure": "a calculated one from the Alexandria database"}, "ground_state": {"method": "r²SCAN", "program": "dft", "energy_above_hull_meV_per_atom": 116, "magnetic_order": "none"}, "notes_on_the_results": {"notes": ["The plasma frequency is 4.03 eV along b, 3.49 along a and 1.87 along c, with a root mean square of 3.26. On their own k-mesh, these sums have 0.44 states per eV and atom at the Fermi level.", "The resistivity times λ is 16.5 × 10⁻¹⁶ Ω m² along b, 21.3 along a and 65.1 along c, with a harmonic mean of 24.4.", "The remaining notes are on the crystal's structure and ground state.", "Another structure of this formula, one from Alexandria in space group C2/c, lies 36 meV per atom below the crystal.", "Spin–orbit coupling takes the ground state's density of states at the Fermi level from 0.45 to 0.59 per eV per atom."]}, "run_times": {"this_property": ["r²SCAN single point with band energies (5 atoms, 320 k-points, bands at 112 k-points): 10 s on 4 vCPUs (Intel Xeon).", "r²SCAN single point with band energies, 4 runs (5 atoms, 320 k-points): from 9 s (bands at 320 k-points) to 11 s (bands at 605 k-points) on 16 vCPUs (Intel Xeon), summing to 41 s.", "BoltzTraP2, band interpolation and Boltzmann transport, 3 runs (5 atoms, 5 bands): from 4 s (112 irreducible k-points) to 4 s (605 irreducible k-points) on 4 vCPUs (AMD EPYC), summing to 12 s.", "Together these used 12 vCPU-minutes."]}}